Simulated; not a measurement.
{"formula": "YSe3", "space_group": "C2", "property": "effective masses", "method": {"name": "r²SCAN+rVV10 without spin–orbit coupling or phonons, as the bare bands' conductivity masses, averaged over each edge's carriers at 300 K", "program": "The DFT code and BoltzTraP2 26.3.1", "known_error": "In our tests against HSE06 with spin–orbit coupling, r²SCAN's mean masses were 8% off for the electrons of 12 semiconductors and 13% off for the holes of nine, which were mostly too light."}, "notes": ["A carrier's mass is the harmonic mean over directions.", "The distance to the next band is the least at one k-point, among the states within 0.1 eV of the edge.", "Coordinates of k are in the reciprocal axes of the conventional cell."], "caution": "The crystal's structure or ground state is in some doubt; see the notes after the results.", "values": {"electron_mass_mₑ": 0.69, "electron_masses_by_direction_mₑ": {"at 21° from [101]": 0.37, "along b": 0.81, "at 32° from c": 2.3}, "electron_density_of_states_mass_mₑ": 0.83, "effective_density_of_conduction_states_at_300_K_per_cm3": 1.9e+19, "conduction_bottom_at": "zone-boundary point k = (0, 0, 0.5)", "distance_to_the_next_conduction_band_eV": 1.46, "hole_mass_mₑ": 2.2, "hole_masses_by_direction_mₑ": {"at 9° from [10−1]": 1.9, "along b": 2.2, "at 22° from the normal to the ab plane": 2.7}, "hole_density_of_states_mass_mₑ": 6.0, "effective_density_of_valence_states_at_300_K_per_cm3": 3.7e+20, "valence_top_at": "near k = (0.2, 0.33, −0.24)", "distance_to_the_next_valence_band_eV": 0.29}, "structure": {"cell": {"a": 18.651, "b": 5.58, "c": 4.197, "beta": 91.63}, "sites": [["Y", "4c", 0.1814, 0, 0.2819], ["Se", "4c", 0.061, 0.7503, 0.6204], ["Se", "4c", 0.0818, 0.1471, 0.7702], ["Se", "4c", 0.213, 0.5016, 0.2161]], "relaxed_in": "r²SCAN+rVV10", "starting_structure": "a calculated one from the Alexandria database"}, "ground_state": {"method": "r²SCAN+rVV10", "program": "dft", "energy_above_hull_meV_per_atom": 67, "magnetic_order": "none"}, "notes_on_the_results": {"notes": ["The remaining notes are on the crystal's structure and ground state.", "Another structure of this formula, one built by analogy with a form of YTe₃, in space group Cmcm, lies 50 meV per atom below the crystal.", "At its size, the gap in r²SCAN+rVV10 is typically 20 to 40% too narrow, by our tests, and can be under half the real one."]}, "run_times": {"this_property": ["r²SCAN+rVV10 single point with band energies, 5 runs (8 atoms, 120 k-points): from 11 s (bands at 78 k-points) to 25 s (bands at 320 k-points) on 16 vCPUs (AMD EPYC), summing to 98 s.", "r²SCAN+rVV10 single point with band energies (8 atoms, 120 k-points, bands at 1 k-point): 15 s on 4 vCPUs (AMD EPYC).", "BoltzTraP2, band interpolation and Boltzmann transport (8 atoms, 5 bands, 586 irreducible k-points): 7 s on 4 vCPUs (AMD EPYC).", "Together these used 28 vCPU-minutes."]}}